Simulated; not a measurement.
{"formula": "KTlNiF6", "space_group": "P-31c", "property": "relaxed structure and formation energy", "method": {"name": "r²SCAN+U (U = 2.4 eV on Ni)", "program": "our DFT code", "known_error": "On oxides and halides with a U in our tests, it missed measured formation enthalpies by 0.03 eV per atom and volumes by 1% on average. Its competing phases and elements may have used any of our builds. Put on one zero, their energies agreed within 0.13 meV per atom in nine of ten, but about one magnetic run in fifty ended in another state."}, "notes": ["A learned potential took the relaxation's first steps, and DFT finished it. No distortion of lower symmetry was looked for, except any that an order of spins or orbitals brings, so the crystal may be unstable against one.", "The values with spin–orbit coupling rest on a further run, with no atom moved and the spins started along c. All the others leave it out. In our tests on six compounds, our DFT code and VASP differed by 0.01 eV per atom on average in the coupling's effect on the formation energy.", "The hull is built from a list of measured and predicted phases of these elements, in the same method. Most of those were relaxed by a learned potential and then loosely by DFT, which in a few left the potential's cell as it was.", "The energies of the metals with a U, and of O₂, F₂ and Cl₂, each have a shift that is fitted to measured formation enthalpies.", "In our tests on fluorides of Cr and Co, the method favoured the metal's higher valence by about 0.2 eV per metal atom, which bears on the energy above the hull.", "The formation energy is relative to bcc K, hcp Tl, Ni's fitted energy and F₂'s fitted energy.", "Our list of phases has no other structure of this formula, so none was compared.", "In our tests on five chlorides and bromides, the gap in r²SCAN with a U was up to 1.5 eV too narrow. We have tested no fluoride, whose gap may be several eV too narrow.", "r²SCAN+U can choose the wrong magnetic order, or give one to a crystal that really has none."], "caution": "Some of these results are doubtful; see the notes after them.", "structure": {"cell": {"a": 5.591, "c": 11.171}, "sites": [["K", "2b", 0, 0, 0], ["Tl", "2c", "1/3", "2/3", 0.25], ["Ni", "2d", "2/3", "1/3", 0.25], ["F", "12i", 0.0226, 0.3811, 0.6497]], "relaxed_in": "r²SCAN+U (U = 2.4 eV on Ni)", "before_relaxation": {"source": "a calculated one from the Alexandria database", "space_group": "P-31c", "cell": {"a": 5.687, "c": 11.091}, "sites": [["K", "2b", 0, 0, 0], ["Tl", "2c", "1/3", "2/3", 0.25], ["Ni", "2d", "2/3", "1/3", 0.25], ["F", "12i", 0.0227, 0.3835, 0.648]]}}, "values": {"formation_energy_eV_per_atom": -2.358, "energy_above_hull_meV_per_atom": 38, "band_gap_eV": 3.09, "gap_is_direct": false, "least_direct_gap_eV": 3.18, "density_g_per_cm3": 4.57, "volume_Å3_per_atom": 16.8, "magnetic_order": "ferromagnetic", "kind_of_order_is_decided_in_this_method": false, "net_moment_μB_per_formula_unit": 2.0, "formation_energy_with_spin_orbit_eV_per_atom": -2.343, "band_gap_with_spin_orbit_eV": 3.08, "dimensions_of_bonding": 3, "is_polar": false, "nearest_neighbours_Å": {"Ni–F": 2.01, "Tl–F": 2.18, "K–F": 2.66}, "neighbours": {"K": "6 F at 2.66 Å [KF₆ octahedron, angles 85 to 95°]", "Tl": "6 F at 2.18 Å [TlF₆ octahedron, angles 76 to 96°]", "Ni": "6 F at 2.01 Å [NiF₆ octahedron, angles 83 to 93°]", "F": "1 Ni at 2.01 Å, 1 Tl at 2.18 Å (Ni–F–Tl 101°) and 1 K at 2.66 Å"}, "shortest_distances_of_other_pairs_Å": {"Tl–Ni": 3.23}, "lowest_mixture_of_other_formulas": [{"formula": "KTl2F7", "space_group": "C2/m", "share_of_atoms": 0.556, "formation_energy_eV_per_atom": -2.283, "structure_is_by_analogy": true}, {"formula": "KNiF3", "space_group": "Pm-3m", "share_of_atoms": 0.278, "formation_energy_eV_per_atom": -2.675, "structure_is_from": "the Materials Project"}, {"formula": "NiF2", "space_group": "P4_2/mnm", "share_of_atoms": 0.167, "formation_energy_eV_per_atom": -2.309, "structure_is_from": "the Materials Project"}], "energy_above_that_mixture_meV_per_atom": 38}, "notes_on_the_results": {"notes": ["The lowest orders that were compared lie within 1 meV per magnetic atom of each other, so in this method the crystal would order only below about 10 K, if at all, unless other pairs of spins couple more strongly.", "Through its 6 F, Tl shares edges with 3 Ni. Through its 6 F, Ni shares edges with 3 Tl. That count leaves out K.", "The relaxed crystal is itself among the listed phases, one from Alexandria.", "The magnetic order is undecided, since the lowest states are too close to rank with confidence.", "Occupations of the d shells' natural orbitals, out of 1 for each spin, with U = 2.4 eV on Ni: Ni, majority 1.00 × 5 and minority 1.00 × 3, 0.10 × 2.", "The band gap runs from the top of the valence bands at M in the minority spin to the bottom of the conduction bands at Γ in the other. The least direct gap within one spin lies at Γ."]}, "run_times": {"relaxation_and_ground_state": ["The learned potential PET-OMat, first guess at the structure, which DFT may not use (18 atoms): 13 s on 4 vCPUs (AMD EPYC).", "Our DFT code, r²SCAN+U single point, 3 runs (18 atoms, 32 k-points, spin-polarised): from 9 s to 12 s (both of those: light settings) on 4 vCPUs (AMD EPYC), summing to 32 s.", "Our DFT code, r²SCAN+U single point, 6 runs (spin-polarised): from 10 s (36 atoms, 16 k-points, light settings) to 16 s (18 atoms, 196 k-points) on 16 vCPUs, summing to 75 s.", "Our DFT code, r²SCAN+U relaxation (18 atoms, 32 k-points, spin-polarised, 6 steps): 12 s on 16 vCPUs (AMD EPYC).", "Our DFT code, r²SCAN+U single point (18 atoms, 32 k-points, light settings): 12 s on 4 vCPUs (AMD EPYC).", "Our DFT code, r²SCAN+U single point with band energies, 2 runs (18 atoms, 196 k-points, spin-polarised): 15 s (bands at 15 k-points) and 24 s (bands at 37 k-points) on 16 vCPUs (AMD EPYC).", "Our DFT code, r²SCAN+U single point with band energies (18 atoms, 32 k-points, bands at 12 k-points, spin-polarised): 15 s on 4 vCPUs (AMD EPYC).", "Our DFT code, r²SCAN+U+SOC single point with band energies (18 atoms, 32 k-points, bands at 12 k-points): 17 s on 16 vCPUs (AMD EPYC).", "Together these used 43 vCPU-minutes."]}}